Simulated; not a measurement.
{"formula": "LaScO3", "space_group": "Pnma", "property": "point defect", "of": {"defect": "interstitial La"}, "method": {"name": "DD-RSH-CAM supercell at one k-point, with the atoms held where r²SCAN left them after a search in PBEsol, and corrected for its size", "program": "VASP 6.6.1, with our DFT code for the band gap and the permittivities, and pydefect 0.10.1 for the correction", "known_error": "This sort of defect wasn't checked systematically, but donors' levels deeper than 0.1 eV were 0.4 eV from measured ones on average, and anion vacancies' 0.2 eV."}, "notes": ["Charges from +4 to −1 were calculated, in a supercell of 80 atoms whose images lie 11.4 Å apart. There, at one mean-value k-point, away from Γ, VASP relaxed 18 defect structures with PBEsol, and then, with r²SCAN, the best at each charge that the defect held. A relaxation stops, often at its first step in the second functional, once it is predicted to gain under 4 meV more in the first or 8 meV in the second, and that gain is counted. One that runs out of steps may have up to 50 meV left. The size correction (after Kumagai and Oba) uses a static permittivity of 29 to 31 by axis.", "Each charge's spin was chosen in PBEsol, at a k-point that splits degenerate levels, so a higher one may be the true one. Only its likeliest places were calculated, so a lower one may have been missed. Only the nearest neighbours are listed, so longer bonds may be left out.", "In our tests on nine oxides of Zn, Cd or main-group metals, DD-RSH-CAM's gap was always wider than the measured one, by 0.7 eV on average. So this gap may be too wide, and levels may lie nearer one edge or both than is given.", "The remaining notes are on the crystal's structure and ground state.", "The gap in r²SCAN is typically 20 to 30% too narrow, by our tests."], "caution": "Some of these results are doubtful; see the notes after them.", "values": {"host_band_gap_eV": 7.22, "stable_charges": [3, 2, 1, -1], "further_charges_may_be_stable": true, "transition_levels": [{"charges": "+3/+2", "above_valence_band_eV": 4.91, "below_conduction_band_eV": 2.31}, {"charges": "+2/+1", "above_valence_band_eV": 5.5, "below_conduction_band_eV": 1.72}, {"charges": "+1/-1", "above_valence_band_eV": 5.56, "below_conduction_band_eV": 1.66}]}, "structure": {"cell": {"a": 5.796, "b": 8.097, "c": 5.678}, "sites": [["La", "4c", 0.0438, 0.25, 0.4891], ["Sc", "4a", 0, 0, 0], ["O", "4c", 0.4679, 0.25, 0.598], ["O", "8d", 0.2042, 0.5522, 0.7043]], "relaxed_in": "r²SCAN", "starting_structure": "a measured one from the Crystallography Open Database"}, "ground_state": {"method": "r²SCAN", "program": "our DFT code", "energy_above_hull_meV_per_atom": 0, "magnetic_order": "none"}, "notes_on_the_results": {"notes": ["VASP then ran DD-RSH-CAM on six of the defect's structures and on the perfect cell, with the atoms held. Those are the states that were stable in r²SCAN or might become so, and the hybrid hasn't tested any other charge. The valence-band top is the perfect cell's highest level, moved by r²SCAN's step from its k-point to the true top, and the gap of 7.2 eV is DD-RSH-CAM's by our DFT code. DD-RSH-CAM's share of exact exchange falls from 100% at short range to 22% at long range, which is the inverse of the crystal's electronic permittivity, and is half way between at 0.3 Å.", "A charge of +4 isn't counted, since its last carriers may belong to the host, and stay near the defect only in so small a cell. But it may be a real state of the defect.", "As the Fermi level rises through the gap, the defect's charge seems to go from +4 to +3, then +2, then +1, then −1. (+4/+3) isn't settled, and came out 0.09 eV above the valence-band top and 7.13 eV below the conduction-band bottom. (+3/+2) lies 4.91 eV above the valence-band top and 2.31 eV below the conduction-band bottom. (+2/+1) lies 5.50 eV above the valence-band top and 1.72 eV below the conduction-band bottom. (+1/−1) lies 5.56 eV above the valence-band top and 1.66 eV below the conduction-band bottom. It takes more than one electron at once (negative U), and there the charge 0 lies 0.19 eV higher.", "Counting from the valence-band top, the study from r²SCAN's energies, in HSE06's gap of 5.8 eV, has (+3/+2) at 4.13 eV; (+2/+1) at 4.56 eV; (+1/−1) at 4.69 eV. That puts (+3/+2) 1.72 eV, (+2/+1) 1.29 eV and (+1/−1) 1.16 eV below HSE06's conduction-band bottom.", "At a charge of +3, it has 6 O at 2.20 to 2.49 Å, and one La atom has moved 1.2 Å away from it. At a charge of +2, with one unpaired electron and 71% of the atoms' spin on two La, it has 6 O at 2.25 to 2.51 Å, and one La atom has moved 1.2 Å away from it. At a charge of +4, with one unpaired electron and 43% of the atoms' spin on one O, it has 6 O at 2.19 to 2.49 Å, and one La atom has moved 1.1 Å away from it. At a charge of +1, with two unpaired electrons and 59% of the atoms' spin on two La, it has 6 O at 2.25 to 2.55 Å and 1 La at 2.71 Å, and one La atom has moved 1.3 Å away from it. At a charge of −1, it has 5 O at 2.33 to 2.51 Å, 1 La at 2.58 Å and 1 Sc at 2.81 Å, and one La atom has moved 1.1 Å away from it.", "At a charge of +4, DD-RSH-CAM leaves a force of 1.6 eV/Å, net of any in the perfect cell, on an atom, so that state might gain up to some tenths of an eV by relaxing.", "Where La has a partly filled d or f shell, its levels are less sure, since its structures and spins are r²SCAN's, and a hybrid too can misplace such a shell. Much of the conduction-band bottom lies on La, whose 4f levels r²SCAN misplaces, so the defect's levels are less sure than usual. That near the valence-band top, and at so high a charge, (+4/+3) may not lie in the gap at all, given the error of the correction for the cell's size."]}, "run_times": {"this_property": ["Our DFT code, r²SCAN DFPT permittivity and Born charges with their ground state (20 atoms, 36 k-points, further k-points of its own for the field's response): 14 s on 16 vCPUs (AMD EPYC).", "Our DFT code, RPA@r²SCAN dielectric matrix at one q-point with its ground state (20 atoms, 2 k-points, 1,112 empty bands, 150 eV screening cutoff): 23 s on 16 vCPUs (AMD EPYC).", "Our DFT code, DD-RSH-CAM single point (20 atoms, 24 k-points): 59 s on 16 vCPUs (AMD EPYC).", "Our DFT code, DD-RSH-CAM's screened stand-in single point with band energies (20 atoms, 24 k-points, bands at 4 k-points): 1.7 min on 16 vCPUs (AMD EPYC).", "Our DFT code, r²SCAN single point (20 atoms, 36 k-points): 10 s on 4 vCPUs (AMD EPYC).", "Our DFT code, HSE06 single point with band energies (20 atoms, 24 k-points, bands at 4 k-points): 71 s on 16 vCPUs (AMD EPYC).", "Our DFT code, r²SCAN single point with band energies (20 atoms, 90 k-points, bands at 4 k-points): 12 s on 4 vCPUs (AMD EPYC).", "Our DFT code, r²SCAN DFPT Γ-point phonons, permittivity and Born charges with their ground state (20 atoms, 36 k-points, further k-points of its own for the field's response): 31 s on 16 vCPUs (AMD EPYC).", "pydefect, finite-size charge corrections, 24 runs: 1 to 3 s each on 4 vCPUs, summing to 52 s.", "Its runs, timed or not, include those on the perfect crystal, and the semilocal search for the defect's structures."]}}